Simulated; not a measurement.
{"formula": "BaMg5Ge2", "space_group": "Immm", "property": "plasma frequency and Fermi velocity", "method": {"name": "r²SCAN", "program": "The DFT code and BoltzTraP2 26.3.1", "known_error": "In our tests on 28 metals, its plasma frequencies missed the measured ones by 13% in the median and were mostly too high, most of all in the magnets Fe and FeSn, at 1.7 and 2.6 times the measured."}, "notes": ["BoltzTraP2 interpolated the bands from 1272 irreducible k-points. The sums over the Fermi surface are at 300 K, without spin–orbit coupling. The plasma frequency is Drude's, unscreened. All electrons are taken to have one mean free path λ, which isn't calculated. Correlations that make electrons heavier are left out."], "values": {"plasma_frequency_eV": 1.85, "rms_fermi_velocity_1e5_m_per_s": 3.6, "resistivity_times_mean_free_path_1e-16_ohm_m2": 56.7, "lowest_plasma_frequency_eV": 1.53, "highest_plasma_frequency_eV": 2.03, "resistivity_times_mean_free_path_along_best_axis_1e-16_ohm_m2": 45.9, "resistivity_times_mean_free_path_along_worst_axis_1e-16_ohm_m2": 80.8}, "structure": {"cell": {"a": 4.401, "b": 8.099, "c": 10.891}, "sites": [["Ba", "2a", 0, 0, 0], ["Mg", "2d", 0.5, 0, 0.5], ["Mg", "8l", 0, 0.1838, 0.3488], ["Ge", "4j", 0.5, 0, 0.2485]], "relaxed_in": "r²SCAN", "starting_structure": "a calculated one from the Alexandria database"}, "ground_state": {"method": "r²SCAN", "program": "dft", "energy_above_hull_meV_per_atom": 27, "magnetic_order": "none"}, "notes_on_the_results": {"notes": ["The plasma frequency is 2.03 eV along c, 1.96 along b and 1.53 along a, with a root mean square of 1.85. On their own k-mesh, these sums have 0.25 states per eV and atom at the Fermi level.", "The resistivity times λ is 45.9 × 10⁻¹⁶ Ω m² along c, 53.4 along b and 80.8 along a, with a harmonic mean of 56.7."]}, "run_times": {"this_property": ["r²SCAN single point with band energies (8 atoms, 288 k-points, bands at 78 k-points): 20 s on 4 vCPUs (AMD EPYC).", "r²SCAN single point with band energies, 6 runs (8 atoms, 288 k-points): from 12 s (bands at 188 k-points) to 22 s (bands at 1,272 k-points) on 16 vCPUs (AMD EPYC), summing to 91 s.", "BoltzTraP2, band interpolation and Boltzmann transport, 4 runs (8 atoms, 4 bands): from 5 s (78 irreducible k-points) to 10 s (1,272 irreducible k-points) on 4 vCPUs (AMD EPYC), summing to 25 s.", "Together these used 27 vCPU-minutes."]}}